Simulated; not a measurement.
{"fragment": "OOH", "formula": "HO2", "covered_by": "N(CH3)2*, 5 in the cell, or 4.5 a nm²", "face": "Mo(110)", "about": "Part of a network of reactions for the thermal atomic layer deposition of Mo on itself. The slab was cut from the crystal at rev-vdW-DF2's lattice (a = 3.149 Å), and is 6.7 Å thick, with its lowest 50% of atoms held. In rev-vdW-DF2's tests of this slab with Cl, CO and an adatom, a finer k-mesh than the energies' moved an energy of adsorption by up to 0.03 eV (1.5%), a wider cell (where the site was the same) by 0.02 eV (0.8%), and more held layers by 0.02 eV (0.9%), where the percentages are of those energies' mean size. ", "method": "Plane-wave PAW DFT in our DFT code. rev-vdW-DF2 made the structures and vibrations, from starts that learned potentials proposed, and r²SCAN+rVV10, optB88-vdW and RPBE are single points on those structures. optB88-vdW is close kin to rev-vdW-DF2, so their agreement shows little. RPBE has no dispersion, so it binds large fragments too weakly, to the slab and to each other. A star marks what is adsorbed. Energies are electronic, with no zero-point energy unless they say so. PET-MAD ran with D3 dispersion. The slab is Mo64, with its lowest 32 atoms held, in a cell of 1.12 nm² by 22.5 Å, with a dipole correction. Its k-mesh is 2×2 shifted for structures and 3×3 for energies, which are extrapolated from a Gaussian smearing of 0.2 eV. Each energy had a search for lower electronic states. rev-vdW-DF2's also tested for a magnet, and the other methods have spin only where it found one. In a bond or a structure the slab's atoms are marked (s) and the layer's (l), and z is from the slab's highest atom under the layer alone. Atoms count as bonded within 1.22 times the sum of their covalent radii plus 0.1 Å, and hollows of different stacking aren't told apart. Wavenumbers are with the slab held still, so by the reduced mass the stretch of a bond to one of its atoms is too low, by up to about half where that atom is much the lighter. The layer is held still too, so the stretch of a heavy atom's bond to one of its light atoms can be several times too low. The layer's copies are spectators, and whatever the equation names is added to them. Every structure has that same count, which stay whole on the slab but are arranged anew, and its energy is taken against the layer alone, as its own search arranged it, which needn't be the lowest way. What is added can squeeze the spectators into the rest of a small cell, which can cost more than on a wide face at this coverage. Only a metal atom that is added, bare or in a complex, may bond to spectators, and not if one of its ligands is their like. Any other bond to one counts as another species, and so as another step. Whether such a layer would form, or last at a process's temperature, isn't tested here.", "the_layer_alone_in_rev-vdW-DF2": {"copies_by_their_bonds": {"N to 2 Mo": 3, "H to 1 Mo; N to 2 Mo": 2}}, "known_errors": ["Against 9 binding energies of H, O and small molecules on Ru, Rh and Ir, derived from measurements, the mean absolute error was 0.33 eV (29% of the mean size) in rev-vdW-DF2, 0.49 (43%) in r²SCAN+rVV10, 0.33 (29%) in optB88-vdW and 0.29 (25%) in RPBE. In rev-vdW-DF2, all of them were too strong. RPBE's error is mostly that of NH₃ and two alkanes, which it binds too weakly or not at all. In rev-vdW-DF2, 7 differences between them of over 0.2 eV (0.61 on average) were 25% off, and 100% had the right sign. So rev-vdW-DF2 missed our pass mark (0.2 eV and 25%, with differences under 50% off and 85% right in sign). Trends between faces are barely tested. No measured case had a halogen, a precursor or a large ligand, or was on Mo or a compound.", "That check is of clean faces. Among spectators only two values were checked, water's binding among O on Ru and CO's barrier to burning among O on Rh (with 0.44 of a layer, against the measured 0.5), and the mean absolute error was 0.18 eV (20% of the mean size) in rev-vdW-DF2, 0.33 (37%) in r²SCAN+rVV10, 0.18 (21%) in optB88-vdW and 0.27 (30%) in RPBE. These are too few for a pass.", "A lower arrangement may exist. A fragment that is no step's reactant has seldom had such a start.", "Of 161 random states and tops on covered faces, a search twice as long from another seed found one lower by over 0.1 eV for 29 (18%), by 1.12 eV at most, and only a higher one for 25. It found one for 1 of the 2 that had none.", "In 14 random cases with no spin in the narrower cells, VASP's r²SCAN+rVV10 gave the saddles' heights over their two ends within 0.008 eV of this program's on average (1.0% of their mean size), and 0.04 eV at worst."], "search": "The learned potential PET-MAD relaxed 56 starts, and then 32 changes to the lowest. Some were set aside, as it broke up (37 starts); a spectator broke up (5 starts); it bonded to a spectator (4 starts). Another learned potential relaxed the lowest again. DFT relaxed 2 of the proposed structures.", "reaction": "2 H2O(g) → OOH* + 1.5 H2(g)", "its_energy_eV": {"covered": {"rev-vdW-DF2": 3.56, "r²SCAN+rVV10": 3.67, "optB88-vdW": 3.43, "RPBE": 4.54, "range": "1.11 eV, 29% of their mean size (0.24 eV without RPBE)", "signs": "agree"}}, "in_rev-vdW-DF2": {"bonded": "O to 2 Mo", "bonds_to_the_slab_Å": {"O2–Mo(s)": [2.25, 2.4]}, "own_bonds_Å": {"O1–O2": 1.46, "O2–H3": 1.04}, "bader_charge_e": -0.8, "bader_charges_e": {"O1": -0.5, "O2": -0.73, "H3": 0.43}, "work_function_eV": {"the_layer_alone": 3.08, "with_it": 3.65}, "wavenumbers_cm-1": "119 160 204 267 343 625 711 1011 2487", "to_the_nearest_spectators_Å": ["O1–H(l) 2.06", "H3–H(l) 2.20", "O1–H(l) 2.36"], "structure_Å": "O1 0.00 0.00 3.00; O2 -0.05 0.02 1.54; H3 -1.03 0.20 1.26; Mo(s) 1.10 -1.05 -0.09; Mo(s) 0.09 1.48 -0.36; H(l) 2.01 0.41 3.02; H(l) -1.62 -1.89 1.63; H(l) -1.23 1.99 2.65"}, "notes": ["On the clean face it relaxed to OH* + O*."], "run_times": ["a search for a fragment's layers with the learned potential PET-MAD (136 atoms): 2,316 s on 16 vCPUs (AMD EPYC).", "anneals by molecular dynamics, and relaxations with a learned potential, and not DFT (109 atoms): 113 s on one shared H100.", "relaxations with a learned potential, and not DFT, 2 runs (109 to 112 atoms): 1 to 2 s each on one shared H100.", "rev-vdW-DF2 relaxation of a slab in our DFT code, 7 runs (109 to 112 atoms): 74 to 328 s each on 16 vCPUs (AMD EPYC, Intel Xeon).", "rev-vdW-DF2 single point on a slab in our DFT code, with a search for lower electronic states, 4 runs (109 to 112 atoms): 26 to 771 s each on 16 vCPUs (AMD EPYC, Intel Xeon).", "a search for a fragment's poses with the learned potential PET-MAD (67 atoms): 119 s on 16 vCPUs (AMD EPYC).", "a search for a fragment's poses among spectators with the learned potential PET-MAD (112 atoms): 870 s on 16 vCPUs (Intel Xeon).", "r²SCAN+rVV10 single point on a slab in our DFT code, with a search for lower electronic states, 2 runs (109 to 112 atoms): 159 to 573 s each on 16 vCPUs (AMD EPYC, Intel Xeon).", "optB88-vdW single point on a slab in our DFT code, with a search for lower electronic states, 2 runs (109 to 112 atoms): 46 to 51 s each on 16 vCPUs (AMD EPYC).", "RPBE single point on a slab in our DFT code, with a search for lower electronic states, 2 runs (109 to 112 atoms): 49 to 58 s each on 16 vCPUs (AMD EPYC).", "rev-vdW-DF2 force constants of an adsorbate by finite differences in our DFT code (112 atoms): 253 s on 16 vCPUs (AMD EPYC)."]}